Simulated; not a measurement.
{"formula": "Co2MoGa", "space_group": "P4/mmm", "property": "magnetic moments under pressure", "method": {"name": "r²SCAN, from cells of slightly less and more volume with the shape and atoms relaxed, at 0 K", "program": "dft", "known_error": "In our tests of r²SCAN on three strongly magnetic metals, the net moment's fall with pressure was within 12% of the measured one in two of them, but three times too small in YFe₂, and in 29 crystals whose d ln m/d ln V was 1 or more, another meta-GGA found no magnetic order in half, and typically differed by a factor of two in the rest."}, "notes": ["The remaining notes are on the crystal's structure and ground state.", "r²SCAN puts the magnetic metals Cr, Fe and Co too low in energy beside many of their compounds, so one that has been made can seem unstable, most of all where that element is among its competing phases.", "r²SCAN can give a metal moments that are too large, or that the real one lacks, and can choose the wrong order."], "values": {"log_moment_slope_with_log_volume": 3.09, "hydrostatic_bulk_modulus_GPa": 167}, "structure": {"cell": {"a": 2.758, "c": 6.582}, "sites": [["Co", "2g", 0, 0, 0.2641], ["Mo", "1c", 0.5, 0.5, 0], ["Ga", "1d", 0.5, 0.5, 0.5]], "relaxed_in": "r²SCAN", "starting_structure": "a calculated one from the Alexandria database"}, "ground_state": {"method": "r²SCAN", "program": "dft", "energy_above_hull_meV_per_atom": 65, "magnetic_order": "antiferromagnetic"}, "notes_on_the_results": {"notes": ["With 2% less and more volume (steps of 0.02 in ln V), and the shape and atoms relaxed, in the same magnetic order, the pressure changes by +3.50 and −3.20 GPa, which is a bulk modulus of 167 GPa. Each 1% of volume changes a by 0.41% and c by 0.17%.", "The integral of the spin density's size, which is 0.72 μB per atom, changes by −6.46% when squeezed and by +5.89% when stretched, so d ln m/d ln V is 3.09."]}, "run_times": {"this_property": ["r²SCAN relaxation in a fixed cell, 7 runs (8 atoms, 972 k-points, spin-polarised): from 13 s (1 step) to 18 s (3 steps) on 16 vCPUs (AMD EPYC), summing to 1.9 min."]}}